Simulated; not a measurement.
{"formula": "NaCeTeS", "space_group": "R3m", "property": "altermagnetism and spin splitting", "method": {"name": "r²SCAN+rVV10", "program": "dft", "known_error": "Its classing of a given order agreed with a second analysis for all 137 antiferromagnets in our tests, so it is as sure as the calculated order and structure."}, "notes": ["These values belong to the calculated collinear order, which may well not be the real one, and another order would have others.", "The values leave out spin–orbit coupling.", "The remaining notes are on the crystal's structure and ground state.", "r²SCAN leaves the 4f electron of trivalent Ce at the Fermi level, which can make an insulator a metal. A partly filled 4f shell has several states in r²SCAN, and a calculation can end in one that is up to 0.1 eV per atom above the lowest.", "r²SCAN+rVV10 can choose the wrong magnetic order, or give one to a crystal that really has none."], "caution": "The crystal's structure or ground state is in some doubt; see the notes after the results.", "values": {"is_altermagnet": false, "largest_spin_moment_within_a_sphere_μB": 1.01}, "structure": {"cell": {"a": 4.353, "c": 20.991}, "sites": [["Na", "3a", 0, 0, 0], ["Ce", "3a", 0, 0, 0.4835], ["Te", "3a", 0, 0, 0.2427], ["S", "3a", 0, 0, 0.75]], "relaxed_in": "r²SCAN+rVV10", "starting_structure": "a calculated one from the Open Quantum Materials Database"}, "ground_state": {"method": "r²SCAN+rVV10", "program": "dft", "energy_above_hull_meV_per_atom": 29, "magnetic_order": "antiferromagnetic", "kind_of_order_is_decided_in_this_method": false}, "notes_on_the_results": {"notes": ["In the calculated order, spins are opposed in 2/3 of the Ce–Ce pairs at 4.35 Å. The real crystal's pattern can be another.", "It isn't an altermagnet, since a translation takes one spin's atoms to the other's, which makes the two spins' bands the same at every k-point. None of the orders that were searched is one.", "The remaining notes are on the crystal's structure and ground state.", "The magnetic order is undecided, since the lowest states are too close to rank with confidence.", "The gap depends on the order: in r²SCAN+rVV10 and on the same k-points, another state, with a net moment of 1.0 μB per formula unit, has a gap that is 0.09 eV narrower.", "Beside the open 4f shell of trivalent Ce, the gap in r²SCAN+rVV10 usually opens at the 4f levels, and one of this size was typically a third of HSE06's in our tests."]}}